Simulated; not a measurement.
{"formula": "Pb3P2S8", "space_group": "P2_13", "property": "surface energy and band edges", "of": {"face": "(2 1 0)", "termination": "S (out of PbS2), with half a plane of S at 0.39 Å, Pb2S2 (out of Pb2PS3) at 1.05 Å, S (out of PbPS3) at 1.33 Å, S at 1.57 Å, P (out of PS) at 1.67 Å, P at 2.00 Å, S (out of PS) at 2.61 Å, half a plane of S at 2.81 Å, PbPS2 (out of PbPS3) at 2.98 Å, PS (out of Pb2PS3) at 3.21 Å, PbS at 3.44 Å, PbS at 3.56 Å, S at 3.65 Å, half a plane of S at 3.87 Å, PbS (out of PbS2) at 4.31 Å and PbS2 at 4.88 Å beneath it as cut"}, "method": {"name": "r²SCAN+rVV10 on a slab", "program": "dft"}, "notes": ["The cut isn't flat, but goes round some atoms.", "The cut breaks 10.5 Pb–S (2.96 to 3.15 Å) bonds per nm², for the two new faces together.", "The slab is bare and stoichiometric. A learned potential (PET-OMat) chose its cut and starting positions, from which r²SCAN+rVV10 relaxed it, with its middle held.", "The values leave out spin–orbit coupling.", "The remaining notes are on the crystal's structure and ground state.", "The gap in r²SCAN+rVV10 is typically 20 to 30% too narrow, by our tests.", "With spin–orbit coupling a gap in r²SCAN+rVV10 is usually too narrow, so it needn't be nearer the real one than the gap without."], "caution": "Some of these results are doubtful; see the notes after them.", "structure": {"cell": {"a": 10.931}, "sites": [["Pb", "12b", 0.0071, 0.2753, 0.8878], ["P", "4a", 0.4014, 0.4014, 0.4014], ["P", "4a", 0.6765, 0.6765, 0.6765], ["S", "4a", 0.2936, 0.2936, 0.2936], ["S", "4a", 0.7864, 0.7864, 0.7864], ["S", "12b", 0.0081, 0.745, 0.342], ["S", "12b", 0.0197, 0.701, 0.0377]], "relaxed_in": "r²SCAN+rVV10", "starting_structure": "a calculated one from the Materials Project", "slab": {"atoms": 260, "thickness_A": 24.4, "surface_cell": {"a": 10.93, "b": 24.44, "gamma": 90.0}}}, "values": {"surface_energy_J_per_m2": null, "ionisation_energy_eV": null, "electron_affinity_eV": null}, "ground_state": {"method": "r²SCAN+rVV10", "program": "dft", "energy_above_hull_meV_per_atom": 0, "magnetic_order": "none"}, "notes_on_the_results": {"notes": ["More than 3.5 Å below the face, neighbouring atoms move 0.7 Å against each other as the slab relaxes, so it may no longer be a piece of this crystal. So its figures are unreliable, and none is given as a value.", "The remaining notes are on the crystal's structure and ground state.", "The ground state's band edges weren't searched for again with spin–orbit coupling, so its gap with that may be too wide."], "on_the_method": {"known_error": "None applies, since it gives no value."}}, "run_times": {"this_property": ["The learned potential PET-OMat, first guess at the structure, which DFT may not use (52 atoms): 9 s on 4 vCPUs (AMD EPYC).", "The learned potential PET-OMat, screening and relaxations of candidate slabs, 5 runs: from 10 s (at most 128 atoms) to 5.3 min (at most 200 atoms, 4 faces) on 16 vCPUs (Intel Xeon), summing to 15 min.", "r²SCAN+rVV10 relaxation in a fixed cell, 10 runs (cell with vacuum): from 95 s (52 atoms, 4 k-points, 9 steps) to 10 min (156 atoms, 4 k-points, 11 steps) on 16 vCPUs (Intel Xeon), summing to 57 min.", "r²SCAN+rVV10 single point, 16 runs: from 18 s (52 atoms, 12 k-points) to 4.7 min (260 atoms, 2 k-points, cell with vacuum) on 16 vCPUs, summing to 24 min.", "r²SCAN+rVV10 single point with band energies, 7 runs: from 12 s (52 atoms, 2×2×2 k-mesh, bands at 1 k-point) to 15 min (260 atoms, 2 k-points, bands at 9 k-points, cell with vacuum) on 16 vCPUs (Intel Xeon), summing to 48 min.", "HSE06 single point with band energies (52 atoms, 4 k-points, bands at 3 k-points): 93 s on 32 vCPUs (Intel Xeon).", "HSE06 single point, 3 runs (cell with vacuum): from 2.5 min (52 atoms, 4 k-points) to 7.2 min (104 atoms, 2 k-points) on 16 vCPUs (Intel Xeon), summing to 14 min.", "Together these used 43 vCPU-hours.", "These runs were for 5 cuts of its faces together."]}}